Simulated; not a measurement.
{"formula": "K3BaPu2O9", "space_group": "Cm", "property": "magnetic ground state among collinear orders", "method": {"name": "r²SCAN", "program": "dft", "known_error": "On compounds of Ce, Yb and the actinides in our tests, it told rightly whether a magnet has a net moment or is an antiferromagnet in 29 of 41, and gave moments to 30 of 43 that have no magnetic order."}, "notes": ["The moments are spins alone, and a site's is that within a sphere whose radius is about 0.4 of its atom's shortest bond.", "A label such as Pu1 counts that element's sites, in the structure's order.", "The values with spin–orbit coupling rest on a further run, with no atom moved and the spins started along c. All the others leave it out. A small change in an actinide's spin doesn't show that the coupling matters little.", "A partly filled 5f shell has several states in r²SCAN, and a calculation can end in one that is up to 0.1 eV per atom above the lowest, with another gap and another ranking of the magnetic orders. An order of the 5f electrons can distort a crystal far more here than it really does: in our tests it strained a cubic one by 3.5%.", "The moments on plutonium are the spins alone, without the orbital moment, which opposes the spin and is usually as large or larger. The real moments on plutonium, and their order, may be quite different, or they may vanish.", "The fillings of the 5f orbitals in these states weren't compared, so some of the difference between them may not be a coupling of the spins.", "r²SCAN puts the filled 5f levels of plutonium too high and the empty ones too low, so the real gap may be much wider than r²SCAN's, as it was by 1.5 to 2 eV in our tests of three dioxides.", "With spin–orbit coupling a gap in r²SCAN is usually too narrow, so it needn't be nearer the real one than the gap without."], "caution": "Some of these results are doubtful; see the notes after them.", "values": {"magnetic_order": "ferrimagnetic", "kind_of_order_is_decided_in_this_method": false, "net_moment_μB_per_formula_unit": 1.0, "magnetisation_T": 0.046, "site_moments_μB": {"Pu1": 1.98, "Pu2": -1.15, "O6": -0.07, "O4": 0.07, "O1": -0.14, "O3": 0.08}, "with_spin_orbit": {"sizes_of_spin_moments_μB": {"Pu": {"from": 1.06, "to": 1.78}}, "net_spin_moment_μB_per_formula_unit": 0.9}, "without_it_on_the_same_k_points": {"sizes_of_spin_moments_μB": {"Pu": {"from": 1.15, "to": 1.98}}, "net_spin_moment_μB_per_formula_unit": 1.0}, "list_of_orders_from_another_structure_or_filling": [{"order": "the ground state's order (spins opposed in all of the Pu1–Pu2 pairs at 4.21 Å, all at 4.28 Å and all at 6.49 Å)", "energy_meV_per_magnetic_atom": -20}, {"order": "spins opposed in all of the Pu1–Pu2 pairs at 4.21 Å, all at 4.28 Å and none at 6.49 Å", "energy_meV_per_magnetic_atom": -19.7}, {"order": "spins opposed in none of the Pu1–Pu2 pairs at 4.21 Å, all at 4.28 Å and all at 6.49 Å", "energy_meV_per_magnetic_atom": -10.0}, {"order": "spins opposed in all of the Pu1–Pu2 pairs at 4.21 Å, none at 4.28 Å and all at 6.49 Å", "energy_meV_per_magnetic_atom": -9.4}, {"order": "parallel spins", "energy_meV_per_magnetic_atom": 0}]}, "structure": {"cell": {"a": 10.716, "b": 6.165, "c": 7.753, "beta": 90.72}, "sites": [["K", "2a", 0, 0, 0], ["K", "2a", 0.3249, 0, 0.3284], ["K", "2a", 0.6591, 0, 0.6787], ["Ba", "2a", 0.9954, 0, 0.5035], ["Pu", "2a", 0.335, 0, 0.8502], ["Pu", "2a", 0.6655, 0, 0.1496], ["O", "2a", 0.2098, 0, 0.672], ["O", "2a", 0.4746, 0, 0.0373], ["O", "2a", 0.8315, 0, 0.2611], ["O", "4b", 0.1115, 0.2797, 0.3084], ["O", "4b", 0.223, 0.2645, 0.9859], ["O", "4b", 0.4302, 0.227, 0.7269]], "relaxed_in": "r²SCAN", "starting_structure": "a calculated one from the Alexandria database"}, "ground_state": {"method": "r²SCAN", "program": "dft", "energy_above_hull_meV_per_atom": 77}, "notes_on_the_results": {"notes": ["By their coarse meshes of k-points, the list's energies can be several meV off.", "The runs in the list of orders had another structure, spin state or filling of the orbitals than the ground state, so their energies don't measure the coupling of its spins.", "The crystal's relaxation moved far from the starting structure.", "The crystal's relaxation began in space group P-3m1 with 15 atoms in the primitive cell, and didn't keep that symmetry.", "The magnetic order is undecided, since the lowest states are too close to rank with confidence. One of them has opposed spins and no net moment, and the values are for another. Spins are opposed in all of the Pu1–Pu2 pairs at 4.21 Å and in all at 4.28 Å. The pairs that O bridges at over 140° are Pu–O–Pu at 4.21 Å (159°) and 4.28 Å (164°), all opposed.", "This is the lowest state found from 19 collinear starts. The list's distances and energies, per Pu, are from rougher runs with fewer k-points, on one structure close to the final one. With the two compared states relaxed and with the full k-points, this state lies 20 meV per Pu below parallel spins. The list leaves out further states, from −0.5 up.", "The starting structure's symmetry leaves electrons in a partly filled degenerate level, so strains that split it were tried too, and led to this state.", "Parallel spins gain 126 meV per Pu on leaving the crystal's symmetry, under which the electrons share a degenerate level's orbitals equally. That comes from filling some of those orbitals rather than others, together with the distortion, and mostly from the filling if the atoms hardly move. The comparison of the orders allows for it.", "Spin–orbit coupling, which the search of orders leaves out, splits an f shell's levels by itself, so the real crystal may gain nothing by distorting."]}}